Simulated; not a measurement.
{"formula": "SrCuSF", "space_group": "P4/nmm", "property": "point defect", "of": {"defect": "Cu on Sr's site"}, "method": {"name": "r²SCAN supercell at one k-point, searched from several starting structures in PBEsol, corrected for its size, and set against HSE06's band edges", "program": "VASP 6.6.1, with our DFT code for the band edges and the permittivity, and pydefect 0.10.1 for the correction", "known_error": "This sort of defect wasn't checked systematically, but donors' levels deeper than 0.1 eV were 0.4 eV from measured ones on average, and anion vacancies' 0.6 eV; formation energies were 0.5 eV off for Schottky and Frenkel pairs, nearly all in halides, and a like calculation of neutral oxygen vacancies was 0.8 eV off."}, "notes": ["Charges from +1 to −3 were calculated, in a supercell of 64 atoms whose images lie 11.1 Å apart. There, at one mean-value k-point, away from Γ, VASP relaxed 15 defect structures with PBEsol, and then, with r²SCAN, the best at each charge that the defect held. A relaxation stops, often at its first step in the second functional, once it is predicted to gain under 4 meV more in the first or 8 meV in the second, and that gain is counted. One that runs out of steps may have up to 50 meV left. The size correction (after Kumagai and Oba) uses a static permittivity of 10.9 to 13.3 by axis.", "Only the nearest neighbours are listed, so longer bonds may be left out.", "The remaining notes are on the crystal's structure and ground state.", "r²SCAN puts Cu's and Ag's filled d levels too high, so such a compound's gap is typically 0.6 to 1.1 eV too narrow, and can close."], "caution": "Some of these results are doubtful; see the notes after them.", "structure": {"origin_choice": 2, "cell": {"a": 3.935, "c": 8.664}, "sites": [["Sr", "2c", 0.25, 0.25, 0.3308], ["Cu", "2a", 0.75, 0.25, 0], ["S", "2c", 0.25, 0.25, 0.8396], ["F", "2b", 0.75, 0.25, 0.5]], "relaxed_in": "r²SCAN", "starting_structure": "a calculated one from the Materials Project"}, "values": {"stable_charges": null, "transition_levels": null, "formation_energy_with_fermi_level_at_valence_band_top_eV": null, "formation_energy_with_fermi_level_in_mid_gap_eV": null}, "ground_state": {"method": "r²SCAN", "program": "our DFT code", "energy_above_hull_meV_per_atom": 0, "magnetic_order": "none"}, "notes_on_the_results": {"notes": ["The band edges are HSE06's, by our DFT code, 2.9 eV apart. Aligned by the mean electrostatic potential, HSE06's valence-band top lies 0.71 eV below r²SCAN's, and its conduction-band bottom 0.10 eV above r²SCAN's, whose gap is 2.06 eV with the supercell's settings. Unless it is said below, a deep level stays put while those edges move, so its depth changes by that edge's shift.", "The defect's levels aren't settled, since at a charge of +1 a run didn't finish or didn't settle.", "The study goes on without counting those runs of the defect, so none of the numbers below is settled. That leaves no calculated state at a charge of +1, though one there may be stable. It may lie far lower, so any formation energy below may be far too high, and any charge beyond those that were calculated is a guess. As the Fermi level rises through the gap, the defect's charge goes from 0 to −1, then −3. (0/−1) isn't settled: at a charge of 0, its hole might trap itself in so polar a crystal, and no distortion that would trap it was calculated. (−1/−3) isn't settled: at a charge of −2, the search for a trapped hole found only one that has at most a quarter of its orbital on any one atom, and whose depth this method can't give. Such a carrier can still be a small polaron that one atom shares with its neighbours. By r²SCAN or r²SCAN+rVV10, with the self-interaction taken out, most that we examined had over two thirds of their orbital on seven atoms. Whatever that state's energy, the charges −1 and −3 cross 2.64 eV above the valence-band top and 0.24 eV below the conduction-band bottom. The charge of −1 may not be stable at all, since the state at a charge of −2 may lie lower. It isn't known whether the defect can turn positive.", "At a charge of −1, it has 2 S at 2.29 Å and 4 Cu at 2.40 to 2.68 Å, where Sr had 4 F at 2.45 Å and 4 S at 3.15 Å (of which 2 S are now 3.51 Å away and 4 F are now 2.97 to 4.02 Å away), and lies 1.5 Å off the site. At a charge of −3, it has 2 S at 2.17 to 3.23 Å and 4 Cu at 2.30 to 2.48 Å, where Sr had 4 F at 2.45 Å and 4 S at 3.15 Å (of which 2 S are now 3.60 to 4.03 Å away and 4 F are now 2.84 to 4.02 Å away), and lies 1.5 Å off the site, and one Cu atom has moved 1.5 Å towards the defect's site.", "Formation energy, not settled: 1.28 eV with the Fermi level in mid-gap (2.58 eV or less at the valence-band top and −0.62 eV at the conduction-band bottom), under the conditions of growth that favour the defect most, with chemical potentials, counted from the elements at 0 K, of 0.00 eV for Cu and −4.39 eV for Sr, in equilibrium with solid Cu₃S₂ (structure by analogy) and solid SrF₂ from the Materials Project. Under the conditions that favour it least, it costs 0.27 eV more. Where the energy is below zero, the defect would form until it had moved the Fermi level.", "At a charge of +1 at least one starting structure didn't settle, or rearranged the whole cell, and is left out. Where Cu has a partly filled d or f shell, its levels are less sure, since r²SCAN misplaces such a shell.", "These further numbers aren't settled. A state at a charge of −2 isn't counted, since a carrier might trap itself more deeply. If it is counted, then by r²SCAN's own states, at −1, −2 and −3, the metastable (−2/−3) lies 0.31 eV below the conduction-band bottom. At a charge of −2 the search for a trapped hole found one that is bound by 2.32 eV, but only 19% of it lies on its leading atom. The distortion that traps the hole costs 0.52 eV, so that its light would peak at 0.03 eV. With a calculated band mass of 1.6 free-electron masses, a hydrogen-like model would bind the hole at a charge of 0 by roughly 0.14 eV."]}, "run_times": {"this_property": ["Our DFT code, r²SCAN single point (8 atoms, 64 k-points): 7 s on 4 vCPUs (AMD EPYC).", "Our DFT code, HSE06 single point (8 atoms, 64 k-points): 14 s on 16 vCPUs (AMD EPYC).", "Our DFT code, r²SCAN single point with band energies (8 atoms, 128 k-points, bands at 4 k-points): 9 s on 4 vCPUs (AMD EPYC).", "Our DFT code, r²SCAN DFPT Γ-point phonons, permittivity and Born charges with their ground state (8 atoms, 100 k-points, further k-points of its own for the field's response): 30 s on 16 vCPUs (AMD EPYC).", "pydefect, finite-size charge corrections, 20 runs: 2 to 3 s each on 4 vCPUs, summing to 44 s.", "Its runs, timed or not, include those on the perfect crystal, and any on an element, but not those behind its hull of competing phases."]}}